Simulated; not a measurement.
{"material": "amorphous SiO₂/largely crystalline HfO₂ with an oxide layer of 75% Li and 25% Al", "family": "dipole layers between amorphous silica and largely crystalline hafnia", "design": {"dopant": "Al", "codopant": "Li", "share": 75}, "added_cations_1e14_per_cm2": {"Al": 1.81, "Li": 5.44}, "method": "Learned potentials made this structure. NEP89 quenched the two films, and PET-MAD relaxed them, and then, with every mass set to 25 u, melted the middle of the stack at 5000 K, held it at 3200 K for 4.5 ps, cooled it to 1400 K in 9 ps and then to 100 K, and relaxed it. r²SCAN at 500 eV (PAW, Γ point, dipole correction) then relaxed it for up to 12 steps, towards 0.12 eV/Å. Atoms tagged 0 stayed where the potentials put them, and those tagged 2 moved as one body. The undoped stacks' and crystalline oxides' values were calculated beforehand in the DFT code, with the same PAW files. A threshold shift is the vacuum step of a blank, which is the same stack with a layer of HfO₂, less this stack's.", "check_against_measurements": "This method missed its check: for six elements, differences between mean shifts were 0.32 V off, where 0.25 was allowed and predicting no change gives 0.44. That supports a large change's direction, and not its size. The other quantities are unchecked. Measured with Al alone, in other stacks: +40 mV for each 10¹⁴/cm² (Suarez-Segovia et al., IEEE Electron Device Letters), and +0.12 V for 0.56 nm of its oxide (Zheng et al., IEEE Transactions on Electron Devices, 2022). No measured shift was compared for Li.", "limits": "There is no silicon channel, gate metal or fixed charge, and the layer was put at the interface by hand. The potentials have no explicit long-range electrostatics. PET-MAD's energies favour large dipoles more than r²SCAN's do, so it probably exaggerates differences between layers. The slab's free faces can set its gap. The melt's height is fixed by an assumed volume for each oxide, which the added thickness mostly repeats.", "note": "This is one small glass. Its step scatters from glass to glass by 0.6 to 1.2 V, depending on the layer, so only the mean of many is a prediction. A state's shares are as the DFT code divides it among the atoms, and another division would give other shares.", "zero_of_the_shifts": "The blank only adds HfO₂ to HfO₂, which should shift nothing, yet its vacuum step lies 0.26 ± 0.05 V from that of the stack with no layer, for an unknown cause. So the zero of these shifts is unsure by about that much, and those from the blank were mostly more negative than the measured ones.", "threshold_shift_of_all_cells_V": {"mean": -0.633, "standard_error": 0.081, "cells": 126, "mean_from_the_stack_with_no_layer": -0.372}, "r2SCAN": {"vacuum_step_hafnia_less_silica_eV": -1.321, "slab_gap_eV": 4.19, "highest_filled_state_shares": {"O": 0.95, "Si": 0.01, "Hf": 0.02, "Li": 0.01, "Al": 0.01}, "lowest_empty_state_shares": {"O": 0.39, "Si": 0.0, "Hf": 0.61, "Li": 0.0, "Al": 0.0}, "threshold_shift_V": -0.682, "largest_force_left_eV_per_angstrom": 0.092, "dopants": {"Al": {"effective_coordination_number": 3.98, "oxygen_bond_angstrom": 1.769, "share_of_its_oxygens_on_Si": 0.88, "share_of_its_oxygens_on_Hf": 0.12}, "Li": {"effective_coordination_number": 3.34, "oxygen_bond_angstrom": 1.99, "share_of_its_oxygens_on_Si": 0.76, "share_of_its_oxygens_on_Hf": 0.57}}, "Si_O_Si_bridges": 39, "oxygens_on_one_Si": 18, "O_O_bonds": 0}, "structure_from_the_learned_potentials": {"cell_angstrom": [10.5, 10.5, 28.0], "elements": "O O Si O Si Si Si O O O O Si O O O O O O O Si O Si O Si O Si Si O O Si O Si O O O O O Si O O Si O Si Si O O Si O O O O Si Si O O O Si O Si O O O O O O O O Si O Si Si O Hf O O Hf O Hf O O Hf O Hf O O O O O Hf Hf O O Hf O O O O Hf O O Hf O O O O O O O Hf Hf O O O O Hf O Hf O Hf Hf O O Hf Hf Hf O O Hf O O Hf O Hf O O O O Hf O Hf O O O O Li Al O Li Li O O O Li O O Li Al Li", "tags": "01110001101101101001010101101101101111000100010111111011000110001001110122111111122221211221121121211211112212212122222112221121222221112211212111111111111111", "positions_angstrom": [[1.367, 3.552, 9.047], [0.692, 5.424, 10.862], [6.885, 4.864, 9.574], [2.996, 1.399, 13.272], [2.68, 0.043, 7.252], [1.785, 3.06, 7.55], [7.221, 2.867, 5.935], [10.415, 8.169, 14.816], [9.286, 10.404, 10.803], [1.906, 1.447, 7.483], [8.004, 2.317, 12.523], [4.35, 8.252, 12.307], [5.672, 4.278, 8.638], [3.263, 7.432, 13.248], [5.905, 5.499, 10.777], [3.459, 10.0, 8.598], [4.319, 5.029, 13.046], [0.466, 3.497, 6.625], [2.461, 7.602, 8.577], [1.522, 1.524, 12.513], [6.526, 1.433, 5.534], [3.731, 6.108, 14.164], [8.234, 2.994, 7.288], [7.694, 10.196, 10.513], [9.153, 5.465, 6.558], [9.526, 6.9, 14.448], [7.063, 2.579, 11.282], [6.089, 9.77, 6.768], [4.395, 0.259, 15.434], [4.317, 0.537, 13.883], [8.081, 5.749, 8.876], [0.206, 9.61, 10.884], [1.508, 2.856, 11.571], [5.876, 3.805, 6.148], [1.229, 0.151, 11.642], [8.668, 6.669, 11.336], [7.233, 9.131, 11.58], [1.697, 4.129, 10.557], [10.291, 7.312, 7.871], [7.688, 7.738, 7.346], [4.943, 3.433, 7.459], [6.8, 1.083, 10.644], [8.811, 6.591, 7.678], [9.366, 3.856, 6.405], [3.839, 0.305, 6.104], [3.85, 8.339, 10.744], [5.399, 0.698, 6.5], [3.292, 4.554, 10.692], [8.02, 7.277, 13.936], [9.508, 5.726, 15.598], [4.787, 6.392, 15.384], [10.241, 6.545, 11.657], [6.334, 3.292, 16.067], [5.242, 8.067, 8.558], [7.7, 3.631, 10.243], [9.683, 1.946, 16.175], [3.756, 8.474, 9.129], [8.5, 3.417, 5.016], [6.584, 8.789, 7.935], [5.463, 3.096, 11.501], [10.403, 6.162, 13.226], [1.533, 9.385, 6.955], [3.312, 3.668, 7.248], [7.314, 9.8, 8.984], [5.677, 1.298, 13.456], [0.505, 9.265, 9.348], [5.182, 1.82, 7.691], [0.522, 1.952, 15.242], [3.13, 1.509, 17.378], [4.718, 4.584, 11.522], [1.046, 8.33, 8.134], [0.321, 8.128, 11.604], [8.393, 9.672, 21.45], [4.895, 0.608, 22.977], [4.83, 3.759, 15.902], [1.557, 0.087, 17.514], [1.414, 9.126, 19.222], [4.449, 5.454, 17.25], [10.038, 9.843, 17.374], [2.728, 6.583, 17.586], [8.63, 5.724, 17.701], [10.14, 5.54, 21.168], [1.389, 4.421, 21.454], [3.143, 0.284, 21.165], [3.141, 5.532, 21.159], [1.228, 3.377, 15.456], [10.143, 0.289, 21.157], [1.114, 1.548, 18.817], [1.217, 5.317, 16.588], [6.643, 7.008, 22.55], [1.391, 0.606, 22.978], [2.306, 5.806, 14.912], [4.85, 0.295, 17.468], [1.388, 3.048, 22.928], [5.063, 6.928, 18.567], [8.382, 1.765, 18.591], [4.888, 3.05, 22.932], [8.341, 0.453, 16.95], [3.141, 3.006, 20.972], [6.659, 9.768, 17.31], [6.638, 2.89, 18.882], [8.39, 5.86, 22.984], [4.931, 9.404, 19.261], [1.384, 4.043, 19.427], [0.018, 6.758, 17.742], [1.286, 0.569, 15.62], [10.142, 8.263, 20.971], [6.642, 8.261, 20.967], [6.765, 8.193, 18.698], [10.143, 7.01, 22.556], [4.892, 5.858, 22.973], [7.31, 7.104, 17.022], [10.143, 3.013, 20.97], [2.818, 4.184, 17.318], [3.143, 7.005, 22.547], [3.142, 8.257, 20.963], [10.144, 1.756, 22.552], [6.644, 0.289, 21.16], [6.643, 1.754, 22.555], [3.067, 2.882, 18.869], [8.365, 4.235, 19.35], [8.393, 0.606, 22.978], [1.392, 9.671, 21.449], [3.142, 1.755, 22.556], [9.993, 8.343, 18.863], [4.821, 4.198, 19.101], [8.392, 8.302, 22.924], [3.34, 8.066, 18.836], [4.891, 8.3, 22.921], [8.394, 3.048, 22.926], [4.892, 4.417, 21.453], [6.643, 5.536, 21.162], [8.392, 4.423, 21.456], [0.325, 1.686, 13.614], [8.341, 9.492, 19.323], [8.422, 6.981, 19.249], [1.394, 8.3, 22.922], [4.894, 9.671, 21.449], [3.227, 9.417, 17.383], [10.126, 2.925, 18.892], [1.394, 5.859, 22.979], [10.113, 4.228, 17.416], [6.637, 3.01, 20.975], [8.082, 0.334, 14.954], [3.111, 2.885, 15.841], [7.347, 1.602, 13.973], [6.399, 1.852, 16.906], [9.17, 3.791, 15.447], [5.056, 1.05, 11.554], [5.682, 7.438, 12.618], [7.372, 3.163, 14.881], [6.908, 4.322, 17.248], [9.909, 9.897, 14.634], [4.305, 9.79, 12.811], [5.006, 1.653, 19.044], [1.429, 7.557, 13.872], [7.409, 7.54, 12.279], [6.578, 7.233, 15.262]]}, "structure_after_r2SCAN": {"cell_angstrom": [10.5, 10.5, 28.0], "elements": "O O Si O Si Si Si O O O O Si O O O O O O O Si O Si O Si O Si Si O O Si O Si O O O O O Si O O Si O Si Si O O Si O O O O Si Si O O O Si O Si O O O O O O O O Si O Si Si O Hf O O Hf O Hf O O Hf O Hf O O O O O Hf Hf O O Hf O O O O Hf O O Hf O O O O O O O Hf Hf O O O O Hf O Hf O Hf Hf O O Hf Hf Hf O O Hf O O Hf O Hf O O O O Hf O Hf O O O O Li Al O Li Li O O O Li O O Li Al Li", "tags": "01110001101101101001010101101101101111000100010111111011000110001001110122111111122221211221121121211211112212212122222112221121222221112211212111111111111111", "positions_angstrom": [[1.367, 3.552, 9.047], [0.625, 5.46, 10.805], [6.871, 4.886, 9.581], [2.828, 1.43, 13.268], [2.68, 0.043, 7.252], [1.785, 3.06, 7.55], [7.221, 2.867, 5.935], [10.328, 8.045, 14.821], [9.226, 10.378, 10.803], [1.906, 1.447, 7.483], [7.902, 2.263, 12.505], [4.228, 8.237, 12.3], [5.672, 4.278, 8.638], [3.126, 7.383, 13.183], [5.867, 5.523, 10.767], [3.459, 10.0, 8.598], [4.245, 5.012, 13.002], [0.466, 3.497, 6.625], [2.461, 7.602, 8.577], [1.384, 1.56, 12.466], [6.526, 1.433, 5.534], [3.574, 6.055, 14.097], [8.234, 2.994, 7.288], [7.637, 10.218, 10.508], [9.153, 5.465, 6.558], [9.382, 6.842, 14.379], [6.997, 2.586, 11.252], [6.089, 9.77, 6.768], [4.189, 0.197, 15.338], [4.134, 0.528, 13.802], [8.081, 5.749, 8.876], [0.155, 9.61, 10.872], [1.429, 2.908, 11.554], [5.876, 3.805, 6.148], [1.163, 0.183, 11.588], [8.575, 6.755, 11.265], [7.091, 9.189, 11.574], [1.644, 4.168, 10.54], [10.291, 7.312, 7.871], [7.688, 7.738, 7.346], [4.943, 3.433, 7.459], [6.742, 1.109, 10.573], [8.811, 6.591, 7.678], [9.366, 3.856, 6.405], [3.839, 0.305, 6.104], [3.808, 8.295, 10.723], [5.399, 0.698, 6.5], [3.239, 4.586, 10.655], [7.908, 7.292, 13.867], [9.274, 5.646, 15.485], [4.598, 6.379, 15.325], [10.144, 6.564, 11.598], [6.067, 3.246, 15.932], [5.242, 8.067, 8.558], [7.677, 3.657, 10.264], [9.432, 1.895, 16.078], [3.756, 8.474, 9.129], [8.5, 3.417, 5.016], [6.584, 8.789, 7.935], [5.401, 3.107, 11.451], [10.255, 6.12, 13.151], [1.533, 9.385, 6.955], [3.312, 3.668, 7.248], [7.314, 9.8, 8.984], [5.512, 1.254, 13.376], [0.505, 9.265, 9.348], [5.182, 1.82, 7.691], [0.264, 1.909, 15.129], [2.849, 1.444, 17.232], [4.663, 4.595, 11.482], [1.046, 8.33, 8.134], [0.266, 8.132, 11.602], [8.107, 9.628, 21.295], [4.609, 0.563, 22.822], [4.568, 3.713, 15.736], [1.291, 0.028, 17.37], [1.137, 9.085, 19.072], [4.206, 5.394, 17.135], [9.769, 9.776, 17.215], [2.459, 6.514, 17.474], [8.369, 5.68, 17.574], [9.854, 5.495, 21.014], [1.102, 4.376, 21.299], [2.857, 0.24, 21.011], [2.855, 5.487, 21.004], [0.978, 3.325, 15.376], [9.857, 0.245, 21.003], [0.838, 1.5, 18.668], [0.974, 5.259, 16.481], [6.357, 6.963, 22.396], [1.105, 0.562, 22.824], [2.146, 5.713, 14.808], [4.577, 0.237, 17.353], [1.102, 3.004, 22.774], [4.792, 6.89, 18.436], [8.099, 1.724, 18.474], [4.602, 3.005, 22.777], [8.064, 0.385, 16.872], [2.854, 2.961, 20.817], [6.381, 9.716, 17.184], [6.356, 2.851, 18.739], [8.104, 5.815, 22.83], [4.643, 9.359, 19.121], [1.101, 4.009, 19.268], [-0.249, 6.698, 17.639], [0.989, 0.491, 15.477], [9.855, 8.218, 20.817], [6.356, 8.216, 20.813], [6.487, 8.136, 18.547], [9.856, 6.965, 22.402], [4.606, 5.814, 22.819], [7.057, 7.061, 16.878], [9.857, 2.969, 20.816], [2.582, 4.12, 17.185], [2.857, 6.96, 22.392], [2.856, 8.213, 20.808], [9.857, 1.712, 22.397], [6.358, 0.244, 21.006], [6.357, 1.71, 22.401], [2.781, 2.824, 18.719], [8.087, 4.196, 19.201], [8.107, 0.562, 22.823], [1.106, 9.627, 21.295], [2.856, 1.71, 22.402], [9.72, 8.293, 18.716], [4.549, 4.16, 18.975], [8.105, 8.257, 22.769], [3.06, 8.012, 18.689], [4.605, 8.255, 22.766], [8.108, 3.004, 22.771], [4.605, 4.372, 21.298], [6.357, 5.491, 21.007], [8.106, 4.379, 21.301], [0.13, 1.715, 13.493], [8.068, 9.462, 19.158], [8.139, 6.944, 19.116], [1.108, 8.255, 22.768], [4.607, 9.626, 21.295], [2.95, 9.353, 17.234], [9.848, 2.871, 18.742], [1.108, 5.814, 22.825], [9.85, 4.179, 17.288], [6.351, 2.965, 20.82], [7.884, 0.245, 14.878], [2.862, 2.849, 15.692], [7.179, 1.532, 13.91], [6.126, 1.812, 16.778], [8.924, 3.746, 15.33], [4.993, 1.011, 11.469], [5.582, 7.479, 12.652], [7.148, 3.109, 14.787], [6.605, 4.291, 17.117], [9.787, 9.778, 14.769], [4.092, 9.788, 12.733], [4.724, 1.616, 18.91], [1.292, 7.454, 13.801], [7.299, 7.587, 12.232], [6.365, 7.244, 15.091]]}, "run_times": ["melt and quench of 2 cells with the learned potential PET-MAD, 64 runs (158 atoms): 1,994 to 8,509 s each on 4 vCPUs (AMD EPYC, Intel Xeon).", "r²SCAN relaxation, 126 runs (158 atoms): 89 to 1,089 s each on 16 vCPUs (AMD EPYC, Intel Xeon).", "HSE06 single point, 4 runs (158 atoms): 384 to 628 s each on 16 vCPUs (AMD EPYC, Intel Xeon)."]}